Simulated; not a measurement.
{"property": "formation energy and charge levels of a defect in a 2D semiconductor or insulator", "host": "monolayer WSe₂ (2H)", "formula": "WSe2", "defect": "an adatom of Tl", "symbol": "Tl_ad", "series": ["Adatoms on monolayer WSe₂, with what is put in changing", "Monolayers with Tl as an adatom, with the host changing"], "method": "Plane-wave PAW DFT in our DFT code, on a free-standing monolayer that repeats only in its plane, with no symmetry and no vibrations. r²SCAN+rVV10 made 95 rough relaxations in a cell of 48 sites at one k-point, from different sites, remade bonds, random moves and net spins, and from the lowest neutral shapes among 120 relaxations in a learned potential. The search had no starts from the learned potential PET-MAD. In 3,051 other cases its starts gave a neutral form over 0.1 eV (4% of a typical gap) below the other first starts' in 1.0%, and such a form of another defect in 2.4%. That test covered only neutral states. r²SCAN+rVV10 relaxed the lowest few at each charge in the main cell of 108 sites at Γ, and HSE06, which has no dispersion here, relaxed the lowest few of those, and each charge's shape at the next. r²SCAN+rVV10 also tried HSE06's lowest. rev-vdW-DF2 relaxed only r²SCAN+rVV10's lowest, or failing that HSE06's. Each of these three functionals has its own lattice, which is held. Forces were brought under 0.025 eV/Å. The charges from −2 to +2 were tried. The screened hybrid is a single point on HSE06's structure. It is r²SCAN with a share of exact exchange that follows the sheet's calculated screening, from 6% at short range to 100% at long range. Spin–orbit coupling is only in the values that name it, which are single points with any moment along the normal. Each listed charge's lowest state in the main cell was tested by our DFT code's search for lower electronic states. A charged cell is corrected to a lone defect by our own form of the dielectric-slab correction (after Komsa and others, Phys. Rev. X 4, 031044), with r²SCAN+rVV10's static polarisabilities and the far atoms' potentials. The large cell has 243 sites.", "lab_check_and_known_error": "This kind missed its lab check for levels, sites and ionisation energies, and passed it for the type of doping. The levels were measured by tunnelling in Mo and W dichalcogenides on substrates, while these sheets are free, and are themselves uncertain by 0.1 to 0.35 eV. With spin–orbit shifts added, HSE06's one-electron levels missed 21 measured depths by 0.30 eV on average (14% of the gap, against a mark of 10%), mostly by being shallower, and ordered 87% of clearly different pairs rightly. Its charge transition levels missed 12 by 0.29 eV (15%), the screened hybrid's by 0.27 (14%), and both ordered only 55% rightly. HSE06 had the measured type of doping in 24 of 26 cases, and the site, shape or spin in 10 of 14, some of them measured on thicker crystals, and two hosts' ionisation energies missed by 3% on average. Before doubtful measurements were set aside those were 25 of 29, 10 of 15 and, for three hosts, 6%. No formation energy was checked against a measurement. In r²SCAN+rVV10, and mostly in Mo and W dichalcogenides, a cell about twice as large moved formation energies and levels by 0.02 eV on average (under 1% of the mean energy or gap), though a shallow carrier's can move by 0.2. In that functional VASP repeated 49 formation energies to 0.02 eV on average (0.7% of their mean size), and 99 levels to under 0.01 eV (0.3% of the gap). In 59 cases from across this kind, a search with three times the starts found an HSE06 state that was over 0.1 eV lower (4% of a typical gap) at 10 of 195 charges, by up to 0.85 eV, though at none in a Mo or W dichalcogenide.", "definitions": "A defect counts as named while its guests stay near their sites and no other atom leaves its own by most of a bond. Other defects of the same atoms, such as swaps, weren't searched in full. Charge transition levels are thermodynamic, between the lowest shapes and spins found at each charge, and include the weakly screened energy of charging a sheet in vacuum. Of the band gaps, only the screened hybrid's and G₀W₀'s have that energy too, so a level just beyond another method's edge (a negative depth) can be inside a free sheet's gap. The screened hybrid's depths can be a few tenths of an eV too large, as its gap is mostly wider than G₀W₀'s and lacks spin–orbit coupling. A substrate or a dielectric would narrow the gap, and make donors and acceptors shallower. A carrier spreads over the cell if its mean weight on the outer half of the atoms is over 60% of that on all. A charge that is only such a carrier isn't counted, and a method that doesn't hold a charge has no value for its levels. A defect that is positive at mid-gap acts as a donor, and one that is negative as an acceptor, while a neutral one may still be a deep trap. There two charges are given where a level lies within 0.1 eV, and a neutral defect's spread carrier counts as given up. The screening length is 2π times the in-plane polarisability. One-electron levels are Kohn–Sham eigenvalues above that method's valence band, aligned by the far atoms with no charge correction. They're among the ten bands on either side of the last filled one, less those that spread over the cell. Without spin or spin–orbit coupling each holds two electrons. HSE06's solid reservoirs have r²SCAN+rVV10's cells, which are scaled to its own minimum unless they hold layers, chains or molecules. In a limit that is rich in one of the host's elements, the monolayer sets the other's, and no further compound is considered. A method in which the monolayer is unstable against its elements has no such limits. Heights count from the bent sheet, and nearest atoms are in Å from the defect's middle, with z along the normal. Moments are Hirshfeld's. A small v is a vacancy.", "notes": ["At the charge +2, r²SCAN+rVV10 didn't hold a further hole at the defect.", "At the charge -2, r²SCAN+rVV10 didn't hold a further electron at the defect.", "In the screened hybrid the charge -1 is stable over less than 0.15 eV, which is within the method's error."], "host_values": {"lattice_constants_Å": {"HSE06": [3.287], "r²SCAN+rVV10": [3.299], "rev-vdW-DF2": [3.304]}, "bonds_in_HSE06_Å": {"W–Se": [2.52]}, "band_gap_eV": {"HSE06": 2.08, "screened hybrid": 2.58, "r²SCAN+rVV10": 1.7, "rev-vdW-DF2": 1.6, "r²SCAN+rVV10 with spin–orbit coupling": 1.41, "G₀W₀ from r²SCAN, on HSE06's structure": 2.35}, "valence_band_from_the_vacuum_eV": {"HSE06": -5.47, "screened hybrid": -5.77, "r²SCAN+rVV10": -5.34, "rev-vdW-DF2": -5.31, "r²SCAN+rVV10 with spin–orbit coupling": -5.09}, "static_screening_length_in_r²SCAN+rVV10_Å": 44.1, "formation_energy_eV_per_formula_unit": {"HSE06": -1.94, "r²SCAN+rVV10": -1.62, "rev-vdW-DF2": -1.48}}, "formation_energy_when_neutral_eV": {"from hcp Tl": {"HSE06": 1.4, "r²SCAN+rVV10": 1.4, "rev-vdW-DF2": 1.22, "r²SCAN+rVV10 in the large cell": 1.41}}, "energy_released_as_the_free_neutral_atom_joins_the_sheet_eV": {"HSE06": 0.56, "r²SCAN+rVV10": 0.95, "rev-vdW-DF2": 0.98, "r²SCAN+rVV10 in the large cell": 0.94}, "charge_with_the_Fermi_level_at_mid_gap": {"HSE06": "+1", "screened hybrid": "+1", "r²SCAN+rVV10": "+1", "rev-vdW-DF2": "+1"}, "charges_stable_within_the_gap": {"HSE06": [1, 0], "screened hybrid": [1, 0, -1]}, "charge_transition_levels": [{"transition": "(+1/0)", "from_the_vacuum_eV": {"HSE06": -3.96, "screened hybrid": -4.03, "r²SCAN+rVV10": -4.08, "rev-vdW-DF2": -4.26, "r²SCAN+rVV10 with spin–orbit coupling": -4.25, "r²SCAN+rVV10 in the large cell": -4.05}, "above_the_valence_band_eV": {"HSE06": 1.51, "screened hybrid": 1.74, "r²SCAN+rVV10": 1.26, "rev-vdW-DF2": 1.05, "r²SCAN+rVV10 with spin–orbit coupling": 0.84, "r²SCAN+rVV10 in the large cell": 1.29}, "below_the_conduction_band_eV": {"HSE06": 0.56, "screened hybrid": 0.84, "r²SCAN+rVV10": 0.44, "rev-vdW-DF2": 0.55, "r²SCAN+rVV10 with spin–orbit coupling": 0.58, "r²SCAN+rVV10 in the large cell": 0.41}}, {"transition": "(0/-1)", "from_the_vacuum_eV": {"HSE06": -3.2, "screened hybrid": -3.27, "r²SCAN+rVV10": -3.34, "rev-vdW-DF2": -3.46, "r²SCAN+rVV10 with spin–orbit coupling": -3.26, "r²SCAN+rVV10 in the large cell": -3.38}, "above_the_valence_band_eV": {"HSE06": 2.27, "screened hybrid": 2.5, "r²SCAN+rVV10": 2.01, "rev-vdW-DF2": 1.85, "r²SCAN+rVV10 with spin–orbit coupling": 1.83, "r²SCAN+rVV10 in the large cell": 1.97}, "below_the_conduction_band_eV": {"HSE06": -0.19, "screened hybrid": 0.08, "r²SCAN+rVV10": -0.31, "rev-vdW-DF2": -0.25, "r²SCAN+rVV10 with spin–orbit coupling": -0.41, "r²SCAN+rVV10 in the large cell": -0.27}}], "agreement_of_the_methods": "HSE06, r²SCAN+rVV10 and rev-vdW-DF2 agree on the sign of the formation energy from the elements, and span 0.18 eV, or 13% of the largest. HSE06, screened hybrid, r²SCAN+rVV10 and rev-vdW-DF2 agree on its charge at mid-gap. From the vacuum, the 4 functionals' (+1/0) levels span 0.30 eV, or 14% of HSE06's gap. From the vacuum, the 4 functionals' (0/-1) levels span 0.26 eV, or 13% of HSE06's gap.", "states": [{"charge": 1, "method": "HSE06", "net_spin_μB": 0, "structure": "One Tl lies 2.53 Å beyond the sheet's outer plane of atoms, in line with a site of W along the normal, with 3 Se at 3.18 Å.", "Bader_charges_e": ["Tl +0.74"], "one_electron_levels_in_the_gap_eV": {"HSE06": ["2.02 (×3): empty, 48% on W, 34% on Se, 19% on Tl"], "r²SCAN+rVV10 with spin–orbit coupling": ["1.07 (×2): empty"]}, "charge_correction_eV": 0.97, "nearest_atoms": ["Tl 0.00 0.00 4.20", "Se 1.66 -0.96 1.67", "Se 0.00 1.92 1.67", "Se -1.67 -0.96 1.67", "W 0.00 0.00 0.03"], "next_states_found": [{"higher_by_eV": {"HSE06": 0.1}, "net_spin_μB": 0, "structure": "One Tl lies 2.61 Å beyond the sheet's outer plane of atoms, in a hollow, with 3 Se at 3.24 Å."}]}, {"charge": 0, "method": "HSE06", "net_spin_μB": 1, "structure": "One Tl lies 2.61 Å beyond the sheet's outer plane of atoms, bridging two atoms, with 2 Se at 3.11 Å.", "largest_moments_μB": ["Tl 0.32", "W 0.17"], "Bader_charges_e": ["Tl +0.47"], "one_electron_levels_in_the_gap_eV": {"HSE06": ["1.74: up, filled, 36% on W, 34% on Se, 31% on Tl"], "r²SCAN+rVV10 with spin–orbit coupling": ["1.23: filled", "1.38: empty"]}, "nearest_atoms": ["Tl 0.00 0.00 4.27", "Se 1.13 -1.25 1.66", "Se -0.52 1.60 1.66", "Se -2.16 -1.25 1.69", "Se 2.78 1.60 1.68"]}, {"charge": -1, "method": "HSE06", "net_spin_μB": 0, "structure": "One Tl lies 2.47 Å beyond the sheet's outer plane of atoms, in line with a site of W along the normal, with 3 Se at 3.06 (×2) and 3.16 Å.", "Bader_charges_e": ["Tl +0.49"], "one_electron_levels_in_the_gap_eV": {"HSE06": ["0.17: filled, 68% on W, 32% on Se", "1.48: filled, 52% on W, 38% on Se, 10% on Tl"], "r²SCAN+rVV10 with spin–orbit coupling": ["1.06 (×2): filled"]}, "charge_correction_eV": 0.66, "nearest_atoms": ["Tl 0.00 0.00 4.13", "Se 0.21 1.73 1.62", "Se -1.39 -1.05 1.62", "Se 1.90 -1.10 1.86", "W 0.46 -0.27 0.00"], "next_states_found": [{"higher_by_eV": {"HSE06": 0.08}, "net_spin_μB": 2, "structure": "One Tl lies 2.60 Å beyond the sheet's outer plane of atoms, bridging two atoms, with 2 Se at 3.08 Å."}]}], "lowest_neutral_shapes_of_the_search": [{"method": "r²SCAN+rVV10, roughly, in the small cell", "above_the_lowest_eV": 0.0, "net_spin_μB": 1, "structure": "One Tl lies 2.53 Å beyond the sheet's outer plane of atoms, bridging two atoms, with 2 Se at 3.03 and 3.08 Å."}, {"method": "r²SCAN+rVV10, roughly, in the small cell", "above_the_lowest_eV": 0.01, "net_spin_μB": 1, "structure": "One Tl lies 2.45 Å beyond the sheet's outer plane of atoms, bridging two atoms, with 2 Se at 2.96 and 3.19 Å."}], "run_times": ["r²SCAN+rVV10 single point in our DFT code (48 atoms): 18 s on 4 vCPUs (AMD EPYC).", "r²SCAN+rVV10 rough relaxations of the search, up to eight in turn, in our DFT code, 21 runs (49 atoms): 53 to 19,411 s each on 4 vCPUs (AMD EPYC 9755).", "relaxations with a learned potential, and not DFT (49 atoms): 9 s on one shared H100.", "r²SCAN+rVV10 single point in our DFT code, 5 runs (108 to 109 atoms): 36 to 202 s each on 16 vCPUs (AMD EPYC, AMD EPYC 9755, Intel Xeon Platinum 8375C).", "r²SCAN+rVV10 relaxation in our DFT code, 14 runs (109 atoms): 114 to 2,023 s each on 16 vCPUs (AMD EPYC 9755, Intel Xeon 6975P-C).", "HSE06 single point in our DFT code (108 atoms): 14 s on one H200.", "HSE06 relaxation in our DFT code, 8 runs (109 atoms): 13 to 38 s each on one H100.", "HSE06 search for a lower electronic state in our DFT code, 5 runs (109 atoms): 49 to 62 s each on one H100.", "r²SCAN+rVV10 search for a lower electronic state in our DFT code, 3 runs (109 atoms): 606 to 1,023 s each on 16 vCPUs (AMD EPYC 9755, Intel Xeon Platinum 8375C).", "screened hybrid single point in our DFT code (108 atoms): 24 s on one H100.", "screened hybrid single point with a search for a lower electronic state in our DFT code, 3 runs (109 atoms): 40 to 133 s each on one H100.", "rev-vdW-DF2 single point in our DFT code (108 atoms): 27 s on 16 vCPUs (AMD EPYC).", "rev-vdW-DF2 relaxation with a search for a lower electronic state in our DFT code, 3 runs (109 atoms): 123 to 473 s each on 16 vCPUs (AMD EPYC 9755, Intel Xeon Platinum 8488C).", "r²SCAN+rVV10 spin–orbit single point in our DFT code (108 atoms): 14 s on one H100.", "r²SCAN+rVV10 spin–orbit single point with a search for a lower electronic state in our DFT code, 3 runs (109 atoms): 20 to 40 s each on one H100.", "r²SCAN+rVV10 single point in our DFT code (243 atoms): 13 s on one H200.", "r²SCAN+rVV10 relaxation in our DFT code, 3 runs (244 atoms): 22 to 34 s each on one H100."]}